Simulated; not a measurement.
{"formula": "Ni3Ge", "space_group": "Fm-3m", "property": "plasma frequency and Fermi velocity", "method": {"name": "r²SCAN", "program": "The DFT code and BoltzTraP2 26.3.1", "known_error": "In our tests on 28 metals, its plasma frequencies missed the measured ones by 13% in the median and were mostly too high, most of all in the magnets Fe and FeSn, at 1.7 and 2.6 times the measured."}, "notes": ["BoltzTraP2 interpolated the bands from 165 irreducible k-points. The sums over the Fermi surface are at 300 K, without spin–orbit coupling. The plasma frequency is Drude's, unscreened. All electrons are taken to have one mean free path λ, which isn't calculated. Correlations that make electrons heavier are left out."], "structure": {"cell": {"a": 5.617}, "sites": [["Ni", "4a", 0, 0, 0], ["Ni", "8c", 0.25, 0.25, 0.25], ["Ge", "4b", 0.5, 0.5, 0.5]], "relaxed_in": "r²SCAN", "starting_structure": "a calculated one from the Open Quantum Materials Database"}, "values": {"plasma_frequency_eV": 6.08, "rms_fermi_velocity_1e5_m_per_s": 4.88, "resistivity_times_mean_free_path_1e-16_ohm_m2": 6.55}, "ground_state": {"method": "r²SCAN", "program": "dft", "energy_above_hull_meV_per_atom": 77, "magnetic_order": "none"}, "notes_on_the_results": {"notes": ["On their own k-mesh, these sums have 0.66 states per eV and atom at the Fermi level.", "The remaining notes are on the crystal's structure and ground state.", "The crystal lies 77 meV per atom above another structure of this formula, one from the Materials Project in space group Pm-3m."]}, "run_times": {"this_property": ["r²SCAN single point with band energies, 3 runs (4 atoms, 1,024 k-points): from 6 s (bands at 72 k-points) to 10 s (bands at 320 k-points) on 4 vCPUs (Intel Xeon), summing to 23 s.", "BoltzTraP2, band interpolation and Boltzmann transport, 2 runs (4 atoms, 4 bands): 9 s (72 irreducible k-points) and 10 s (165 irreducible k-points) on 4 vCPUs (AMD EPYC).", "Together these used 2.8 vCPU-minutes."]}}